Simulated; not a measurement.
{"formula": "CoPtZnAl", "space_group": "F-43m", "property": "magnetic moments under pressure", "method": {"name": "r²SCAN, from cells of slightly less and more volume with the shape and atoms relaxed, at 0 K", "program": "dft", "known_error": "In our tests of r²SCAN on three strongly magnetic metals, the net moment's fall with pressure was within 12% of the measured one in two of them, but three times too small in YFe₂, and in 29 crystals whose d ln m/d ln V was 1 or more, another meta-GGA found no magnetic order in half, and typically differed by a factor of two in the rest."}, "notes": ["The values leave out spin–orbit coupling.", "The remaining notes are on the crystal's structure and ground state.", "r²SCAN puts the magnetic metals Cr, Fe and Co too low in energy beside many of their compounds, so one that has been made can seem unstable, most of all where that element is among its competing phases.", "r²SCAN can give a metal moments that are too large, or that the real one lacks, and can choose the wrong order."], "caution": "The crystal's structure or ground state is in some doubt; see the notes after the results.", "values": {"log_moment_slope_with_log_volume": 1.33, "hydrostatic_bulk_modulus_GPa": 171}, "structure": {"cell": {"a": 5.948}, "sites": [["Co", "4a", 0, 0, 0], ["Pt", "4b", 0.5, 0.5, 0.5], ["Zn", "4c", 0.25, 0.25, 0.25], ["Al", "4d", 0.75, 0.75, 0.75]], "relaxed_in": "r²SCAN", "starting_structure": "a calculated one from the Open Quantum Materials Database"}, "ground_state": {"method": "r²SCAN", "program": "dft", "energy_above_hull_meV_per_atom": 14, "magnetic_order": "antiferromagnetic"}, "notes_on_the_results": {"notes": ["With 2% less and more volume (steps of 0.02 in ln V), and the shape and atoms relaxed, in the same magnetic order, the pressure changes by +3.59 and −3.27 GPa, which is a bulk modulus of 171 GPa.", "The integral of the spin density's size, which is 0.45 μB per atom, changes by −2.74% when squeezed and by +2.59% when stretched, so d ln m/d ln V is 1.33.", "The remaining notes are on the crystal's structure and ground state.", "In its magnetic order, a distortion strains the crystal by up to 1.9%, which is averaged out in the structure that is given."]}, "run_times": {"this_property": ["r²SCAN relaxation in a fixed cell, 7 runs (16 atoms, 432 k-points, spin-polarised, 1 step): 16 to 54 s each on 16 vCPUs, summing to 5.1 min."]}}